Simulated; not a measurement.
{"formula": "Ca2Au2In3Ga", "space_group": "Cm", "property": "optical response and colour of a metal", "method": {"name": "r²SCAN", "program": "dft", "known_error": "In our tests on 21 metals, its reflectance near 633 nm missed the measured one by 4 percentage points in the median, but by 19 to 28 in copper, TiN and AuAl₂, and in an earlier test by 38 in VN."}, "notes": ["The spectrum is that of independent particles, without local fields or spin–orbit coupling. The free electrons' damping isn't calculated, but taken as 0.1 eV. The transitions between bands are smeared by 0.1 eV, and their lifetimes, which would smooth peaks and dips, are left out.", "A reflectance is a flat surface's at normal incidence, and the colour is that of its mirror reflection in daylight. They and ε are means over polarisations. The film is free-standing and has that mean ε, and the sunlight is AM1.5G. The sphere is far smaller than the wavelength, and a value for a range is a mean over photon energy. The dip is the lowest clear local minimum from 390 to 750 nm, and its place is only rough.", "r²SCAN puts the filled d bands of Au too high, so any transitions from them begin too low, in a true metal by some tenths of an eV.", "The lowest plasmon is taken as the first energy at which ε₁ rises through zero with an ε₂ under 2, or under 5 if that zero is sharp. The strongest peak of energy loss can lie far higher. Over 8 eV ε₁ often grazes zero, so the plasmon can be many eV wide, and another zero could have counted. Its energy hasn't been tested against measurement."], "structure": {"cell": {"a": 10.72, "b": 4.567, "c": 7.394, "beta": 91.24}, "sites": [["Ca", "2a", 0, 0, 0], ["Ca", "2a", 0.1595, 0, 0.5246], ["Au", "2a", 0.2828, 0, 0.9828], ["Au", "2a", 0.8667, 0, 0.5164], ["In", "2a", 0.4389, 0, 0.3016], ["In", "2a", 0.4574, 0, 0.703], ["In", "2a", 0.7125, 0, 0.199], ["Ga", "2a", 0.7173, 0, 0.8078]], "relaxed_in": "r²SCAN", "starting_structure": "a calculated one from the Open Quantum Materials Database"}, "values": {"unscreened_plasma_energy_of_free_electrons_eV": 4.53, "least_unscreened_plasma_energy_over_polarisations_eV": 4.15, "polarisation_of_plasmon_and_onset": "in the direction in which the crystal conducts best", "lowest_plasmon_eV": 11.6, "interband_onset_eV": null, "reflectance_percent": {"450 nm": 62, "550 nm": 56, "633 nm": 57, "650 nm": 57}, "permittivity_at_633_nm": {"ε1": -2.3, "ε2": 21}, "dip_in_reflectance": {"wavelength_nm": 550, "reflectance_percent": 56}, "interband_ε2": {"0.5 eV": 37, "0.75 eV": 38, "1 eV": 31, "1.25 eV": 28, "1.5 eV": 26, "2 eV": 21, "3 eV": 14, "5 eV": 4.5}, "plasmonic_quality_−ε1/ε2_at_633_nm": 0.11, "colour_CIELAB": {"L*": 80, "a*": 1, "b*": -5, "C*": 5}, "sunlight_absorbed_by_an_opaque_piece_percent": 39, "daylight_through_a_10_nm_film_percent": 21, "width_of_hyperbolic_range_eV": 0.0, "absorption_of_a_small_sphere_in_water_um2_per_um3": {"400 to 700 nm": 13, "700 to 1350 nm": 5.7}, "mean_interband_ε2_from_800_to_2500_nm": 32}, "ground_state": {"method": "r²SCAN", "program": "dft", "energy_above_hull_meV_per_atom": 9, "magnetic_order": "none"}, "notes_on_the_results": {"notes": ["The free electrons' plasma energy is 4.53 eV (5.1 along b, 4.3 at 42° from c and 4.1 at 41° from a). The plasmon is given for light polarised in the direction in which the crystal conducts best. That polarisation's ε₁ first rises through zero at 1.45 eV, but with an ε₂ of 13 that is too damped to count as a plasmon. The lowest zero that is sharp, or has little loss, is the plasmon at 11.60 eV.", "For light polarised in the direction in which the crystal conducts best, the ε₂ of the transitions between bands is already over 1 at 0.3 eV, the lowest energy that is looked at, so no onset is given. A clear window, in which it stays under 1 just above the plasmon, is looked for only where the plasmon lies under 5 eV.", "At 633 nm, by axis, ε is −9.5 + 26i at 16° from a, −5.7 + 22i at 17° from c and 8.1 + 15i along b. Depending on the polarisation, the reflectance runs from 44 to 65%, a contrast of 21 points.", "The absorption of a small sphere of it in water has no strong, clear peak between 0.5 and 5 eV, but rises to 115 μm² per μm³ by 5 eV. The sphere's plasmon needs ε₁ near −3.5 and a small ε₂.", "From 1.45 eV to 2.61 eV, ε₁ is negative for one polarisation and positive for another, and that is the widest of several such stretches. But to count as hyperbolic it has to be larger in size than ε₂ in both, and no such range is 0.05 eV wide. Within that stretch it comes nearest at 2.20 eV, where ε is −9.7 + 21i at 14° from a and 8.4 + 18i along b."]}, "run_times": {"this_property": ["r²SCAN single point with independent-particle optics (8 atoms, 320 k-points, 80-point k-mesh for the optics, 118 bands, k·p interpolation between the k-points): 2.1 min on 4 vCPUs (AMD EPYC)."]}}